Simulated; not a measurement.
{"property": "formation energy and charge levels of a defect in a 2D semiconductor or insulator", "host": "monolayer SnSe₂ (1T)", "formula": "SnSe2", "defect": "an adatom of K", "symbol": "K_ad", "series": ["Adatoms on monolayer SnSe₂, with what is put in changing", "Monolayers with K as an adatom, with the host changing"], "method": "Plane-wave PAW DFT in our DFT code, on a free-standing monolayer that repeats only in its plane, with no symmetry and no vibrations. r²SCAN+rVV10 made 86 rough relaxations in a cell of 36 sites at one k-point, from different sites, remade bonds, random moves and net spins, and from the lowest neutral shapes among 120 relaxations in the learned potential PET-MAD and in another. r²SCAN+rVV10 relaxed the lowest few at each charge in the main cell of 108 sites at Γ, and HSE06, which has no dispersion here, relaxed the lowest few of those, and each charge's shape at the next. r²SCAN+rVV10 also tried HSE06's lowest. rev-vdW-DF2 relaxed only r²SCAN+rVV10's lowest, or failing that HSE06's. Each of these three functionals has its own lattice, which is held. Forces were brought under 0.025 eV/Å. The charges from −2 to +2 were tried. The screened hybrid is a single point on HSE06's structure. It is r²SCAN with a share of exact exchange that follows the sheet's calculated screening, from 10% at short range to 100% at long range. Spin–orbit coupling is only in the values that name it, which are single points with any moment along the normal. Each listed charge's lowest state in the main cell was tested by our DFT code's search for lower electronic states. A charged cell is corrected to a lone defect by our own form of the dielectric-slab correction (after Komsa and others, Phys. Rev. X 4, 031044), with r²SCAN+rVV10's static polarisabilities and the far atoms' potentials.", "lab_check_and_known_error": "This kind missed its lab check for levels, sites and ionisation energies, and passed it for the type of doping. The levels were measured by tunnelling in Mo and W dichalcogenides on substrates, while these sheets are free, and are themselves uncertain by 0.1 to 0.35 eV. With spin–orbit shifts added, HSE06's one-electron levels missed 21 measured depths by 0.30 eV on average (14% of the gap, against a mark of 10%), mostly by being shallower, and ordered 87% of clearly different pairs rightly. Its charge transition levels missed 12 by 0.29 eV (15%), the screened hybrid's by 0.27 (14%), and both ordered only 55% rightly. HSE06 had the measured type of doping in 24 of 26 cases, and the site, shape or spin in 10 of 14, some of them measured on thicker crystals, and two hosts' ionisation energies missed by 3% on average. Before doubtful measurements were set aside those were 25 of 29, 10 of 15 and, for three hosts, 6%. No formation energy was checked against a measurement. In r²SCAN+rVV10, and mostly in Mo and W dichalcogenides, a cell about twice as large moved formation energies and levels by 0.02 eV on average (under 1% of the mean energy or gap), though a shallow carrier's can move by 0.2. In that functional VASP repeated 49 formation energies to 0.02 eV on average (0.7% of their mean size), and 99 levels to under 0.01 eV (0.3% of the gap). In 59 cases from across this kind, a search with three times the starts found an HSE06 state that was over 0.1 eV lower (4% of a typical gap) at 10 of 195 charges, by up to 0.85 eV, though at none in a Mo or W dichalcogenide.", "definitions": "A defect counts as named while its guests stay near their sites and no other atom leaves its own by most of a bond. Other defects of the same atoms, such as swaps, weren't searched in full. Charge transition levels are thermodynamic, between the lowest shapes and spins found at each charge, and include the weakly screened energy of charging a sheet in vacuum. Of the band gaps, only the screened hybrid's and G₀W₀'s have that energy too, so a level just beyond another method's edge (a negative depth) can be inside a free sheet's gap. The screened hybrid's depths can be a few tenths of an eV too large, as its gap is mostly wider than G₀W₀'s and lacks spin–orbit coupling. A substrate or a dielectric would narrow the gap, and make donors and acceptors shallower. A carrier spreads over the cell if its mean weight on the outer half of the atoms is over 60% of that on all. A charge that is only such a carrier isn't counted, and a method that doesn't hold a charge has no value for its levels. A defect that is positive at mid-gap acts as a donor, and one that is negative as an acceptor, while a neutral one may still be a deep trap. There two charges are given where a level lies within 0.1 eV, and a neutral defect's spread carrier counts as given up. The screening length is 2π times the in-plane polarisability. One-electron levels are Kohn–Sham eigenvalues above that method's valence band, aligned by the far atoms with no charge correction. They're among the ten bands on either side of the last filled one, less those that spread over the cell. Without spin or spin–orbit coupling each holds two electrons. HSE06's solid reservoirs have r²SCAN+rVV10's cells, which are scaled to its own minimum unless they hold layers, chains or molecules. In a limit that is rich in one of the host's elements, the monolayer sets the other's, and no further compound is considered. A method in which the monolayer is unstable against its elements has no such limits. Heights count from the bent sheet, and nearest atoms are in Å from the defect's middle, with z along the normal. Moments are Hirshfeld's. A small v is a vacancy.", "notes": ["At the charge +2, r²SCAN+rVV10 didn't hold a further hole at the defect.", "At the charge -1, r²SCAN+rVV10 didn't hold a further electron at the defect.", "At the charge -2, r²SCAN+rVV10 didn't hold a further electron at the defect."], "host_values": {"lattice_constants_Å": {"HSE06": [3.823], "r²SCAN+rVV10": [3.815], "rev-vdW-DF2": [3.848]}, "bonds_in_HSE06_Å": {"Sn–Se": [2.7]}, "band_gap_eV": {"HSE06": 1.52, "screened hybrid": 2.36, "r²SCAN+rVV10": 1.1, "rev-vdW-DF2": 0.71, "r²SCAN+rVV10 with spin–orbit coupling": 1.08, "G₀W₀ from r²SCAN, on HSE06's structure": 2.19}, "valence_band_from_the_vacuum_eV": {"HSE06": -6.58, "screened hybrid": -7.05, "r²SCAN+rVV10": -6.34, "rev-vdW-DF2": -6.17, "r²SCAN+rVV10 with spin–orbit coupling": -6.29}, "static_screening_length_in_r²SCAN+rVV10_Å": 57.8, "carriers_trapped_by_the_perfect_sheet": {"about": "In the same cells and methods, the sheet with no defect was searched for a pair of holes or of electrons that traps itself, from joined atoms and broken bonds, and in HSE06 for a single carrier, from a few distortions. A positive depth means that they are lower trapped than in the band, and a negative one that the state is metastable. No barrier to trapping was calculated, and none of this was checked against a measurement.", "states": [{"carriers": "two holes", "structure_in_HSE06": "Of the host's atoms, these have drawn together: Se–Se from 3.82 to 2.39 Å. Of the host's atoms, these have drawn apart: Se–Sn from 2.70 to 3.85 Å (×2). The sheet bends by 0.2 Å across the cell.", "transition": "(+2/0)", "above_the_valence_band_eV": {"HSE06": -0.08, "screened hybrid": 0.24, "r²SCAN+rVV10": -0.44}}]}, "formation_energy_eV_per_formula_unit": {"HSE06": -1.22, "r²SCAN+rVV10": -1.11, "rev-vdW-DF2": -0.81}}, "formation_energy_when_neutral_eV": {"caution": "Some of these results are doubtful; see the notes after them.", "from bcc K": {"HSE06": -1.79, "r²SCAN+rVV10": -2.09, "rev-vdW-DF2": -2.07}, "notes_on_the_results": {"caution": ["A carrier spreads over the cell, so this value depends on the cell's size. In r²SCAN+rVV10 it moves by +0.17 eV from Γ to the zone's boundary."]}}, "energy_released_as_the_free_neutral_atom_joins_the_sheet_eV": {"HSE06": 2.63, "r²SCAN+rVV10": 3.01, "rev-vdW-DF2": 2.9}, "charge_with_the_Fermi_level_at_mid_gap": {"HSE06": "+1", "screened hybrid": "+1", "r²SCAN+rVV10": "+1", "rev-vdW-DF2": "+1"}, "charges_stable_within_the_gap": {"HSE06": [1, 0], "screened hybrid": [1, 0]}, "charge_transition_levels": [{"transition": "(+1/0)", "caution": "Some of these results are doubtful; see the notes after them.", "from_the_vacuum_eV": {"HSE06": -5.39, "screened hybrid": -5.41, "r²SCAN+rVV10": -5.53, "rev-vdW-DF2": -5.75, "r²SCAN+rVV10 with spin–orbit coupling": -5.52}, "above_the_valence_band_eV": {"HSE06": 1.19, "screened hybrid": 1.64, "r²SCAN+rVV10": 0.8, "rev-vdW-DF2": 0.42, "r²SCAN+rVV10 with spin–orbit coupling": 0.78}, "below_the_conduction_band_eV": {"HSE06": 0.34, "screened hybrid": 0.72, "r²SCAN+rVV10": 0.3, "rev-vdW-DF2": 0.29, "r²SCAN+rVV10 with spin–orbit coupling": 0.3}, "notes_on_the_results": {"caution": ["A carrier spreads over the cell, so this is a shallow, band-like level whose depth is mostly set by the cell's size, above all in the screened hybrid. In r²SCAN+rVV10 it moves by +0.17 eV from Γ to the zone's boundary."]}}], "agreement_of_the_methods": "HSE06, r²SCAN+rVV10 and rev-vdW-DF2 agree on the sign of the formation energy from the elements, and span 0.30 eV, or 14% of the largest. HSE06, screened hybrid, r²SCAN+rVV10 and rev-vdW-DF2 agree on its charge at mid-gap. From the vacuum, the 4 functionals' (+1/0) levels span 0.36 eV, or 24% of HSE06's gap.", "states": [{"charge": 1, "method": "HSE06", "net_spin_μB": 0, "structure": "One K lies 2.53 Å beyond the sheet's outer plane of atoms, in line with a site of Sn along the normal, with 3 Se at 3.36 Å.", "Bader_charges_e": ["K +0.91"], "one_electron_levels_in_the_gap_eV": {"HSE06": [], "r²SCAN+rVV10 with spin–orbit coupling": []}, "charge_correction_eV": 0.79, "nearest_atoms": ["K 0.00 0.00 4.09", "Se 0.00 2.20 1.55", "Se 1.90 -1.10 1.55", "Se -1.90 -1.10 1.55", "Sn 0.00 0.00 -0.05"], "next_states_found": [{"higher_by_eV": {"HSE06": 0.0}, "net_spin_μB": 0, "structure": "One K lies 2.55 Å beyond the sheet's outer plane of atoms, in line with a site of Se on the sheet's far side along the normal, with 3 Se at 3.37 Å."}]}, {"charge": 0, "method": "HSE06", "net_spin_μB": 1, "structure": "One K lies 2.41 Å beyond the sheet's outer plane of atoms, in line with a site of Sn along the normal, with 3 Se at 3.27 Å and 1 Sn at 4.03 Å.", "Bader_charges_e": ["K +0.89"], "electrons_spread_over_the_cell": 1, "one_electron_levels_in_the_gap_eV": {"HSE06": [], "r²SCAN+rVV10 with spin–orbit coupling": []}, "nearest_atoms": ["K 0.00 0.00 3.93", "Se -0.01 2.19 1.51", "Se -1.91 -1.09 1.51", "Se 1.90 -1.11 1.51", "Sn -0.01 -0.01 -0.10"], "next_states_found": [{"higher_by_eV": {"HSE06": 0.01}, "net_spin_μB": 1, "structure": "One K lies 2.42 Å beyond the sheet's outer plane of atoms, in line with a site of Se on the sheet's far side along the normal, with 3 Se at 3.29 Å."}]}], "lowest_neutral_shapes_of_the_search": [{"method": "r²SCAN+rVV10, roughly, in the small cell", "above_the_lowest_eV": 0.0, "net_spin_μB": 1, "structure": "One K lies 2.29 Å beyond the sheet's outer plane of atoms, in line with a site of Sn along the normal, with 3 Se at 3.21 Å and 1 Sn at 3.93 Å."}, {"method": "r²SCAN+rVV10, roughly, in the small cell", "above_the_lowest_eV": 0.03, "net_spin_μB": 1, "structure": "One K lies 2.36 Å beyond the sheet's outer plane of atoms, in line with a site of Se on the sheet's far side along the normal, with 3 Se at 3.21 (×2) and 3.23 Å."}], "run_times": ["r²SCAN+rVV10 single point in our DFT code (36 atoms): 18 s on 4 vCPUs (AMD EPYC).", "r²SCAN+rVV10 rough relaxations of the search, up to eight in turn, in our DFT code, 18 runs (37 atoms): 91 to 13,300 s each on 4 vCPUs (AMD EPYC, Intel Xeon).", "relaxations with a learned potential, and not DFT (37 atoms): 10 s on one shared H100.", "relaxations with the learned potential PET-MAD, and not DFT (37 atoms): 177 s on 16 vCPUs (AMD EPYC).", "r²SCAN+rVV10 single point in our DFT code, 4 runs (108 to 109 atoms): 45 to 158 s each on 16 vCPUs (AMD EPYC, Intel Xeon 6975P-C).", "r²SCAN+rVV10 relaxation in our DFT code, 12 runs (109 atoms): 84 to 1,355 s each on 16 vCPUs (AMD EPYC, Intel Xeon).", "HSE06 single point in our DFT code (108 atoms): 14 s on one H200.", "HSE06 relaxation in our DFT code, 4 runs (109 atoms): 13 to 28 s each on one H100.", "HSE06 search for a lower electronic state in our DFT code, 4 runs (109 atoms): 38 to 45 s each on one H100.", "r²SCAN+rVV10 search for a lower electronic state in our DFT code, 4 runs (109 atoms): 329 to 723 s each on 16 vCPUs (Intel Xeon).", "screened hybrid single point in our DFT code (108 atoms): 36 s on one H200.", "screened hybrid single point with a search for a lower electronic state in our DFT code, 2 runs (109 atoms): 50 to 131 s each on one H100.", "rev-vdW-DF2 single point in our DFT code (108 atoms): 47 s on 16 vCPUs (AMD EPYC).", "rev-vdW-DF2 relaxation with a search for a lower electronic state in our DFT code, 2 runs (109 atoms): 82 to 175 s each on 16 vCPUs (Intel Xeon 6975P-C).", "r²SCAN+rVV10 spin–orbit single point in our DFT code (108 atoms): 14 s on one H200.", "r²SCAN+rVV10 spin–orbit single point with a search for a lower electronic state in our DFT code, 2 runs (109 atoms): 16 to 37 s each on one H100."]}